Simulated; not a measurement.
{"formula": "Ca6Mg2Ir", "space_group": "Fm-3m", "property": "orbital make-up of the electronic states", "method": {"name": "r²SCAN, with Löwdin's projections of the states", "program": "our DFT code", "known_error": "In our tests on 61 crystals, our DFT code and VASP agreed within 0.05 eV on a centre and 1 point on a share nine times in ten, but another choice of orbitals often changes a share by 10 to 60% of itself, and typically moves a centre by 0.1 eV, or by 0.3 for an early metal's d and 0.7 for a metal's p."}, "notes": ["Our DFT code projects the states on free atoms' orbitals, made orthogonal by Löwdin's method, and our own script averages over energy, so counts and shares are approximate.", "A shell's centre is the mean energy of the middle 80% of its filled states, over all its element's atoms, and its marks are the means around their 10% and 90% points. Its count includes its share of the bonds, so a formally empty shell has one too.", "Energies are from the Fermi level, and states are counted down to −12 eV. A shell may have gaps between its marks, so its centre is a mean and needn't be a level. Weight in a distant band can pull a mark far out, and the centre too.", "Densities of states are of both spins, and are converged to about 5%, except beside narrow peaks and in dips. Those at the Fermi level are averaged over about 0.1 eV, so beside a steep edge they take in its tail.", "The empty d shell of Ca is projected on for the shares, and not for the counts.", "The d shell of Ca is wide enough to take in part of the neighbours' states, so its weight at the Fermi level can be too high.", "These states are calculated without spin–orbit coupling, which would split Ir 5d."], "caution": "Some of these results are doubtful; see the notes after them.", "structure": {"cell": {"a": 10.82}, "sites": [["Ca", "24e", 0.2497, 0, 0], ["Mg", "8c", 0.25, 0.25, 0.25], ["Ir", "4a", 0, 0, 0]], "relaxed_in": "r²SCAN", "starting_structure": "a calculated one from the Alexandria database"}, "values": {"filled_shells": {"Ir 5d": {"electrons_per_atom": 9.0, "centre_eV": -2.28, "lower_mark_eV": -2.6, "upper_mark_eV": -1.9}}, "states_at_the_fermi_level_per_eV_per_atom": 0.62, "mean_states_per_eV_per_atom_in_ranges_from_the_fermi_level": {"−1.5 to 0 eV": 0.56, "−0.3 to 0 eV": 0.62, "0 to 0.3 eV": 0.78, "0 to 1.5 eV": 0.87}, "shares_at_the_fermi_level_percent": {"Ca 3d": 50, "Ir 5d": 2, "the rest": 48}, "states_at_the_fermi_level_per_eV_per_atom_of_its_element": {"Ca 3d": 0.46, "Ir 5d": 0.14}}, "ground_state": {"method": "r²SCAN", "program": "our DFT code", "energy_above_hull_meV_per_atom": 79, "magnetic_order": "none"}, "notes_on_the_results": {"notes": ["Within 1.5 eV of the Fermi level the density of states, per eV and atom and averaged over about 0.1 eV, is highest (1.17) at +0.80 eV. It stays above half of that from −0.03 to +1.43 eV. Within 1.5 eV of the Fermi level it is lowest (0.31) at −0.60 eV.", "The rest of the states lies in shells that aren't named, such as most elements' outer s, or in no orbital, as between the atoms. At the Fermi level it is so large that the named shells are a poor description. Most metals' empty p shells aren't projected on, so their neighbours' counts and shares take in part of that weight."]}, "run_times": {"this_property": ["Our DFT code, r²SCAN single point with density of states, 2 runs (9 atoms, 6×6×6 k-mesh, 11×11×11 k-mesh for the density of states): 26 to 27 s each on 4 vCPUs.", "Of these, the runs added for the analysis of the shells (methods run: r²SCAN) used 1.8 vCPU-minutes.", "Of these, the runs added for the analysis of the Fermi level (methods run: r²SCAN) used 1.7 vCPU-minutes.", "A calculation may also rest on runs that weren't added for it."]}}